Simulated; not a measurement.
{"formula": "Pb3Pa2Se8", "space_group": "C2/m", "property": "relaxed structure and formation energy", "method": {"name": "r²SCAN+rVV10", "program": "dft", "known_error": "On compounds of Pa to Cm in our tests, with or without rVV10, it missed over 50 measured formation enthalpies by 0.07 to 0.08 eV per atom and 147 volumes by 2.2% on average. Its competing phases and elements may have used any of our builds. Put on one zero, their energies agreed within 0.13 meV per atom in nine of ten, but about one magnetic run in fifty ended in another state."}, "notes": ["A learned potential took the relaxation's first steps, and DFT finished it. No distortion of lower symmetry was looked for, except any that an order of spins or orbitals brings, so the crystal may be unstable against one.", "The values with spin–orbit coupling rest on a further run, with no atom moved. All the others leave it out. With Pa to Cm we haven't tested the coupling's effect on the formation energy against measurement, and it can differ much between functionals and between programs.", "The hull is built from a list of measured and predicted phases of these elements, in the same method. Most of those were relaxed by a learned potential and then loosely by DFT, which in a few left the potential's cell as it was.", "In our tests the cohesive energies of Th to Cm missed by up to 1 eV per atom.", "Without spin–orbit coupling, which lowers free atoms of Tl, Pb, Bi and Po, the cohesive energy is too high.", "A label such as Pb1 counts that element's sites, in the structure's order.", "The formation energy is relative to fcc Pb, tetragonal Pa and trigonal Se.", "Our list of phases has no other structure of this formula, so none was compared.", "Few compounds of Pa have been made, so a missing competing phase is likelier than usual.", "Protactinium has no stable isotope, so this crystal is radioactive.", "Its two gaps alone don't show whether spin–orbit coupling has inverted the bands.", "Without spin–orbit coupling, the gap in r²SCAN+rVV10 of a compound of Pb, Bi or Po can be far wider than the real one, as it is in PbTe and Bi₂Te₃.", "With spin–orbit coupling a gap in r²SCAN+rVV10 is usually too narrow, unless the bands are inverted, so it needn't be nearer the real one than the gap without."], "values": {"formation_energy_eV_per_atom": -1.04, "energy_above_hull_meV_per_atom": 74, "cohesive_energy_eV_per_atom": 4.47, "band_gap_eV": 0.92, "gap_is_direct": false, "least_direct_gap_eV": 0.94, "density_g_per_cm3": 6.97, "volume_Å3_per_atom": 31.43, "magnetic_order": "none", "formation_energy_with_spin_orbit_eV_per_atom": -0.999, "band_gap_with_spin_orbit_eV": 0.67, "least_direct_gap_with_spin_orbit_eV": 0.67, "dimensions_of_bonding": 3, "is_polar": false, "nearest_neighbours_Å": {"Pa–Se": 2.68, "Pb–Se": 2.96}, "neighbours": {"Pb1": "6 Se (2 at 3.05 and 4 at 3.07 Å) [PbSe₆ octahedron, angles 82 to 98°]", "Pb2": "6 Se (2 at 2.96, 2 at 3.05 and 2 at 3.10 Å) [PbSe₆ octahedron, angles 79 to 103°]", "Pa": "6 Se at 2.68 to 2.85 Å [PaSe₆ octahedron, angles 83 to 103°]", "Se1": "1 Pa at 2.69 Å and 3 Pb (1 at 3.05 and 2 at 3.10 Å)", "Se2": "1 Pa at 2.68 Å and 2 Pb at 2.96 Å", "Se3": "2 Pa at 2.84 and 2.85 Å and 2 Pb at 3.05 and 3.07 Å"}, "lowest_mixture_of_other_formulas": [{"formula": "Pa2Se5", "space_group": "C2/c", "share_of_atoms": 0.538, "formation_energy_eV_per_atom": -1.496, "structure_is_from": "Alexandria"}, {"formula": "PbSe", "space_group": "Fm-3m", "share_of_atoms": 0.462, "formation_energy_eV_per_atom": -0.669, "structure_is_from": "the Materials Project"}], "energy_above_that_mixture_meV_per_atom": 74}, "structure": {"cell": {"a": 14.749, "b": 8.49, "c": 6.87, "beta": 108.21}, "sites": [["Pb", "2a", 0, 0, 0], ["Pb", "4h", 0, 0.2583, 0.5], ["Pa", "4i", 0.2555, 0, 0.5187], ["Se", "4i", 0.1368, 0, 0.7471], ["Se", "4i", 0.3638, 0, 0.27], ["Se", "8j", 0.1432, 0.2379, 0.2623]], "relaxed_in": "r²SCAN+rVV10", "before_relaxation": {"source": "a calculated one from the Alexandria database", "space_group": "C2/m", "cell": {"a": 14.803, "b": 8.571, "c": 7.182, "beta": 108.31}, "sites": [["Pb", "2a", 0, 0, 0], ["Pb", "4h", 0, 0.2561, 0.5], ["Pa", "4i", 0.2552, 0, 0.5242], ["Se", "4i", 0.1363, 0, 0.7457], ["Se", "4i", 0.3624, 0, 0.2847], ["Se", "8j", 0.1437, 0.2342, 0.2724]]}}, "notes_on_the_results": {"notes": ["Through its 6 Se, Pb1 shares edges with 4 Pb and 2 Pa, and corners with 6 Pa. Through its 6 Se, Pb2 shares edges with 4 Pb and 4 Pa. Through its 6 Se, Pa shares edges with 5 Pb and 2 Pa, and corners with 3 Pb.", "No moments survive from a start with parallel spins.", "The band gap is indirect, from the zone-boundary point k = (1, 0, 0) to the zone-boundary point k = (0, 0, 0.5). The least direct gap lies at the zone-boundary point k = (1, 0, 0). Here k is in the reciprocal axes of the conventional cell."]}, "run_times": {"relaxation_and_ground_state": ["The learned potential PET-MAD, first guess at the structure, which DFT may not use (13 atoms): 14 s on 4 vCPUs (AMD EPYC).", "r²SCAN+rVV10 single point, 2 runs (13 atoms): 11 s (32 k-points) and 17 s (24 k-points, spin-polarised) on 4 vCPUs (AMD EPYC).", "r²SCAN+rVV10 single point, 2 runs (13 atoms): 8 s (120 k-points) and 16 s (128 k-points) on 16 vCPUs.", "r²SCAN+rVV10 relaxation (13 atoms, 48 k-points, 7 steps): 26 s on 16 vCPUs (Intel Xeon).", "r²SCAN+rVV10 single point with band energies, 2 runs (13 atoms, 60 k-points): 6 s (bands at 10 k-points) and 29 s (bands at 111 k-points) on 16 vCPUs.", "r²SCAN+rVV10+SOC single point with band energies, 2 runs (13 atoms, 32 k-points): 32 s (bands at 10 k-points) and 48 s (with a search for the band edges over many further k-points) on 16 vCPUs (Intel Xeon).", "Together these used 47 vCPU-minutes."]}}